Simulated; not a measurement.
{"formula": "Rb5ClF4", "space_group": "C2/m", "property": "effective masses", "method": {"name": "r²SCAN+rVV10 without spin–orbit coupling or phonons, as the bare bands' conductivity masses, averaged over each edge's carriers at 300 K", "program": "The DFT code and BoltzTraP2 26.3.1", "known_error": "We have no test on bands as narrow as its holes', whose masses depend strongly on the functional, and whose real carriers often hop as small polarons, while in our tests the electrons' masses of 12 semiconductors were 8% off HSE06's."}, "notes": ["A carrier's mass is the harmonic mean over directions.", "The distance to the next band is the least at one k-point, among the states within 0.1 eV of the edge.", "Values are capped at 50 mₑ. A heavier mass is only rough, and the interpolation's noise can make it far too light.", "The remaining notes are on the crystal's structure and ground state.", "The gap of a halide in r²SCAN+rVV10 is typically 25 to 35% too narrow, by our tests."], "structure": {"cell": {"a": 13.457, "b": 4.077, "c": 10.074, "beta": 119.17}, "sites": [["Rb", "2a", 0, 0, 0], ["Rb", "4i", 0.2076, 0, 0.8233], ["Rb", "4i", 0.3836, 0, 0.6198], ["Cl", "2c", 0, 0, 0.5], ["F", "4i", 0.2033, 0, 0.2848], ["F", "4i", 0.4073, 0, 0.1004]], "relaxed_in": "r²SCAN+rVV10", "starting_structure": "a calculated one from the Alexandria database"}, "values": {"electron_mass_mₑ": 0.47, "electron_masses_by_direction_mₑ": {"at 20° from [101]": 0.46, "along [10−1]": 0.47, "along b": 0.48}, "electron_density_of_states_mass_mₑ": 0.47, "effective_density_of_conduction_states_at_300_K_per_cm3": 8e+18, "conduction_bottom_at": "Γ", "distance_to_the_next_conduction_band_eV": 1.79, "hole_mass_mₑ": 3.8, "hole_masses_by_direction_mₑ": {"along b": 1.3, "along a": "over 50", "normal to the ab plane": "over 50"}, "hole_density_of_states_mass_mₑ": 8.4, "effective_density_of_valence_states_at_300_K_per_cm3": 6.1e+20, "valence_top_at": "Γ", "distance_to_the_next_valence_band_eV": 0.23}, "ground_state": {"method": "r²SCAN+rVV10", "program": "dft", "energy_above_hull_meV_per_atom": 33, "magnetic_order": "none"}, "notes_on_the_results": {"notes": ["Holes, whose edge lies at Γ: 1.29 mₑ along b, 140 along a and 8100 normal to the ab plane, with a harmonic mean of 3.83. Their density-of-states mass, with all bands and valleys, is 8.41 mₑ. At the edge's own wavevector, the next band lies 0.33 eV lower. Among the states within 0.1 eV of the edge, that vertical distance falls to about 0.23 eV."]}, "run_times": {"this_property": ["r²SCAN+rVV10 single point with band energies, 5 runs (10 atoms, 48 k-points): from 9 s (bands at 67 k-points) to 15 s (bands at 320 k-points) on 16 vCPUs (Intel Xeon), summing to 61 s.", "BoltzTraP2, band interpolation and Boltzmann transport (10 atoms, 4 bands, 583 irreducible k-points): 7 s on 4 vCPUs (AMD EPYC).", "Together these used 17 vCPU-minutes."]}}